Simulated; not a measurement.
{"formula": "AgScZrSe4", "space_group": "Imma", "property": "lattice thermal conductivity", "of": {"temperature_K": 300}, "method": {"name": "the phonons' Boltzmann equation with three-phonon, four-phonon and isotope scattering, and wave-like tunnelling between branches, on forces from r²SCAN+rVV10", "program": "The DFT code, phono3py 4.13 and FourPhonon 1.3, with our own scripts for the force constants", "known_error": "In our test of r²SCAN near 300 K on 44 crystals that are bonded in three dimensions, it lay typically 13% above single crystals' measured values and 50% above polycrystals', and one in ten was off by a factor of 2."}, "notes": ["The crystal is taken as perfectly ordered, and any mixing of its elements on one kind of site, as in a solid solution, would usually lower the conductivity, and greatly if their masses differ widely.", "The conductivity is a mean over directions, for the perfect lattice as it is at 0 K, whether or not that survives to this temperature.", "The force constants were fitted to the forces in 100 randomly displaced supercells, with Born charges found by perturbation theory with r²SCAN.", "The strongest bonds set the cubic forces' share, which says little of a loosely held atom.", "The carriers' medians are weighted by the heat that each mode carries, and that of the free path needn't be the product of the other two. These medians follow whichever modes still carry the heat, so more scattering can raise them.", "Branches are counted from the lowest at each wavevector.", "The phonons' mesh has 490 wavevectors, and a listed mode's share of the heat is that of all its equivalent wavevectors together. The modes nearest Γ also stand for the longer waves that the mesh misses, so their shares, and those of the lowest frequencies, depend on the mesh.", "Tunnelling between branches is in the conductivity, and is left out of the shares of the heat and of the medians.", "An element's sites are numbered in the order in which the structure lists them.", "Wavevectors q are in the reciprocal axes of the conventional cell.", "The remaining notes are on the crystal's structure and ground state.", "r²SCAN+rVV10 puts Cu's and Ag's filled d levels too high, so such a compound's gap is typically 0.6 to 1.1 eV too narrow, and can close."], "structure": {"cell": {"a": 7.889, "b": 7.914, "c": 11.181}, "sites": [["Ag", "4e", 0, 0.25, 0.6204], ["Sc", "4a", 0, 0, 0], ["Zr", "4c", 0.25, 0.25, 0.25], ["Se", "8h", 0, 0.0162, 0.2434], ["Se", "8i", 0.2318, 0.25, 0.0106]], "relaxed_in": "r²SCAN+rVV10", "starting_structure": "a calculated one from the Alexandria database"}, "values": {"conductivity_W_per_m_K": 1.9, "conductivity_by_axis_W_per_m_K": {"a": 2.0, "b": 1.9, "c": 1.7}, "isotopically_pure_conductivity_W_per_m_K": 1.9, "conductivity_in_100_nm_grains_W_per_m_K": 1.3, "conductivity_by_axis_within_one_100_nm_grain_W_per_m_K": {"a": 1.4, "b": 1.3, "c": 1.1}, "frequency_below_which_heat_is_carried_in_100_nm_grains_cm-1": {"50%": 37, "90%": 180}, "percent_of_heat_by_the_lowest_three_branches_in_100_nm_grains": 59, "lattice_thermal_diffusivity_mm2_per_s": 1.2, "isochoric_heat_capacity_MJ_per_m3_K": 1.58, "heat_carriers": {"median_free_path_nm": 37, "median_speed_km_per_s": 1.8, "median_lifetime_ps": 18, "percent_of_heat_capacity_that_carries_half_the_heat": 0.49}, "frequency_below_which_heat_is_carried_cm-1": {"50%": 30, "90%": 129}, "percent_of_heat_by_frequency_cm-1": {"0 to 25": 41, "25 to 50": 32, "50 to 75": 6, "75 to 100": 7, "100 to 125": 3, "125 to 150": 2, "150 to 175": 1, "175 to 200": 1, "200 to 225": 2, "over 225": 3}, "percent_of_heat_by_branch": {"1": 21, "2": 31, "3": 22, "4": 1, "5": 2, "6": 1, "7 to 42": 22}, "modes_that_carry_the_most_heat": [{"branch": 3, "at": "q = (1/7, 0, 0)", "equivalent_wavevectors": 2, "frequency_cm-1": 26, "speed_km_per_s": 4.2, "lifetime_ps": 40, "percent_of_heat": 3.8}, {"branch": 3, "at": "q = (0, 1/7, 0)", "equivalent_wavevectors": 2, "frequency_cm-1": 25, "speed_km_per_s": 3.9, "lifetime_ps": 42, "percent_of_heat": 3.6}, {"branch": 2, "at": "q = (0, 1/7, 0)", "equivalent_wavevectors": 2, "frequency_cm-1": 13, "speed_km_per_s": 2.1, "lifetime_ps": 140, "percent_of_heat": 3.5}, {"branch": 2, "at": "q = (1/7, 0, 0)", "equivalent_wavevectors": 2, "frequency_cm-1": 14, "speed_km_per_s": 2.2, "lifetime_ps": 130, "percent_of_heat": 3.4}, {"branch": 3, "at": "q = (0, 0, 1/5)", "equivalent_wavevectors": 2, "frequency_cm-1": 23, "speed_km_per_s": 3.9, "lifetime_ps": 35, "percent_of_heat": 2.8}, {"branch": 3, "at": "q = (0, 1/7, 1/5)", "equivalent_wavevectors": 4, "frequency_cm-1": 36, "speed_km_per_s": 4.0, "lifetime_ps": 19, "percent_of_heat": 2.8}, {"branch": 1, "at": "q = (0, 0, 1/5)", "equivalent_wavevectors": 2, "frequency_cm-1": 13, "speed_km_per_s": 2.0, "lifetime_ps": 120, "percent_of_heat": 2.8}, {"branch": 3, "at": "q = (1/7, 1/7, 0)", "equivalent_wavevectors": 4, "frequency_cm-1": 34, "speed_km_per_s": 3.8, "lifetime_ps": 20, "percent_of_heat": 2.7}], "heat_capacity_weighted_anharmonic_linewidth_percent_of_frequency": 3.1, "cubic_forces_at_classical_thermal_displacements_percent_of_harmonic": 22, "four_phonon_percent_of_heat_carrying_phonons_scattering": 11, "tunnelling_percent_of_conductivity": 12}, "ground_state": {"method": "r²SCAN+rVV10", "program": "dft", "energy_above_hull_meV_per_atom": 6, "magnetic_order": "none"}, "notes_on_the_results": {"notes": ["The conductivity would be 11% higher without four-phonon scattering, and unchanged in the relaxation-time approximation.", "Our own correction for the longest sound waves, which phono3py's mesh samples poorly, gives 16% of the conductivity.", "The grains' walls are taken to scatter every phonon. The conductivity in grains includes 0.23 W/(m K) of tunnelling, which was calculated again with the walls' scattering added to the modes' widths. The values by axis within one grain include tunnelling.", "Tunnelling isn't calculated again for the mean values without four-phonon scattering and with one isotope of each element, but is held at 0.23 W/(m K).", "By the fitted force constants, the lowest optical mode at Γ is 52 cm⁻¹, with 48% of its kinetic energy on Zr and 46% on Se (30% on Se1 and 16% on Se2); and the lowest mode of the waves that double the cell, at q = (0, 1/2, 1/2), is 27 cm⁻¹, moving the atoms mostly along a, with 52% of its kinetic energy on Se (34% on Se1 and 18% on Se2), 26% on Zr and 17% on Ag. Under 40 cm⁻¹ the fit can be off by tens of cm⁻¹, and can hide a weak instability. A mode can be low because its atoms are heavy, so these shares needn't show which atom is held most loosely.", "A separate calculation of its harmonic spectrum, by frozen waves, found no imaginary mode at its own wavevectors."]}, "run_times": {"this_property": ["Drawing of randomly displaced supercells: 1 s on 4 vCPUs (Intel Xeon).", "r²SCAN+rVV10 single point, 104 runs: from 22 s (42 atoms, 24 k-points) to 4.2 min (70 atoms, 24 k-points) on 16 vCPUs, summing to 2.6 h.", "r²SCAN DFPT permittivity and Born charges with their ground state (14 atoms, 5×5×5 k-mesh, further k-points of its own for the field's response): 2.1 min on 16 vCPUs (Intel Xeon).", "phono3py and FourPhonon, phonon Boltzmann transport with three-phonon scattering and randomly sampled four-phonon processes, after a fit of force constants to given forces (14 atoms, 490 three-phonon q-points): 4.0 min on 16 vCPUs (AMD EPYC).", "Together these used 43 vCPU-hours."]}}